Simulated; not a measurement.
{"formula": "FeS6F2", "space_group": "P-1", "property": "dielectric response", "method": {"name": "r²SCAN+rVV10 finite displacements for the vibrations and the Born charges, by forces and Berry phases, and HSE06 perturbation theory for the electronic permittivity, at 0 K, in its magnetic order", "program": "dft", "known_error": "In our tests of this method on magnetic insulators in which HSE06 gave a value, most of them with a U, the electronic permittivity was typically 5% from the measured one (12 crystals, whose mean errors reached 10%), and the static one typically 7% (15, many measured at room temperature, whose mean errors reached 21%), but no tested crystal was made of layers or chains."}, "notes": ["Perturbation theory here doesn't take r²SCAN with spin, so the electronic permittivity is HSE06's, on the same structure.", "The indices and the reflectance, at normal incidence, hold well below the gap and above the vibrations, and the polarisability is by Clausius and Mossotti's relation. A single permittivity is a mean over directions, and the single index and the reflectance follow from the mean electronic permittivity. The principal indices are listed lowest first, and the birefringence is their spread.", "Tensors have x along a and y in the plane of a and b, and a Born tensor is that of the atom at its site's listed position, with a row for each direction of the field. An element's sites are numbered in the structure's order.", "The listed frequencies are harmonic, at Γ and transverse, with each degenerate set given once, and a negative one is imaginary. Stability away from Γ wasn't calculated.", "The remaining notes are on the crystal's structure and ground state.", "Without a U, the gap in r²SCAN+rVV10 of a compound with moments on an open d shell can be several times too narrow.", "r²SCAN+rVV10 can choose the wrong magnetic order, or give one to a crystal that really has none."], "caution": "Some of these results are doubtful; see the notes after them.", "structure": {"cell": {"a": 3.668, "b": 6.701, "c": 6.993, "alpha": 77.53, "beta": 84.22, "gamma": 84.1}, "sites": [["Fe", "1a", 0, 0, 0], ["S", "2i", 0.0547, 0.757, 0.5738], ["S", "2i", 0.1414, 0.2638, 0.693], ["S", "2i", 0.1706, 0.4828, 0.2332], ["F", "2i", 0.4309, 0.8471, 0.9284]], "relaxed_in": "r²SCAN+rVV10", "starting_structure": "a calculated one from the Alexandria database"}, "values": {"static_permittivity": null, "electronic_permittivity": 4.31, "ionic_permittivity": null, "refractive_index": 2.07, "principal_refractive_indices": [1.872, 2.047, 2.285], "birefringence": 0.413, "reflectance_below_the_gap": 0.122, "electronic_polarisability_Å3_per_formula_unit": 20.8, "static_permittivity_tensor": null, "electronic_permittivity_tensor": [[3.5, 0, -0.02], [0, 4.77, -0.51], [-0.02, -0.51, 4.65]], "born_charges_e": [{"site": "Fe", "mean": 2.24, "tensor": [[2.67, -0.47, -0.16], [-0.65, 2.26, -0.15], [-0.21, 0.15, 1.79]]}, {"site": "S1", "mean": -0.01, "tensor": [[-0.01, 0.08, 0.08], [-0.18, -0.08, 0.07], [-0.03, 0.01, 0.07]]}, {"site": "S2", "mean": 0.22, "tensor": [[0.19, -0.03, 0.15], [0.17, 0.02, 0.13], [-0.03, 0.08, 0.45]]}, {"site": "S3", "mean": 0.17, "tensor": [[0.15, -0.12, -0.22], [-0.02, 0.43, 0], [-0.01, -0.04, -0.09]]}, {"site": "F", "mean": -1.5, "tensor": [[-1.66, 0.3, 0.07], [0.36, -1.51, -0.12], [0.18, -0.13, -1.33]]}], "infrared_active_frequencies_cm-1": [-68, 75, 113, 137, 180, 199, 225, 293, 338, 429, 477, 512], "permittivity_that_each_adds": null, "other_optical_frequencies_cm-1": [81, 111, 117, 159, 201, 202, 212, 294, 396, 413, 423, 489], "highest_polar_longitudinal_frequency_cm-1": 553}, "ground_state": {"method": "r²SCAN+rVV10", "program": "dft", "energy_above_hull_meV_per_atom": 212, "magnetic_order": "antiferromagnetic"}, "notes_on_the_results": {"notes": ["The static permittivity is too unsure to count as a result. A vibration at Γ is imaginary, at 68i cm⁻¹, so in r²SCAN+rVV10 the crystal would distort, unless zero-point motion or heat holds it. The ions' response holds only at a minimum. Moving the atoms along the vibration at 68i cm⁻¹ would lower the space group to P1. From the electrons and the real vibrations alone, the static permittivity would be principal values of 4.11, 4.99 and 7.36, with a mean of 5.49. That leaves out a polar vibration that came out imaginary or at zero, so a real crystal's value may be far higher for a field along that vibration's dipole.", "The lowest optical vibration's kinetic energy is 63% F and 36% Fe, and the highest one's 61% F and 39% Fe.", "Where the gap without exact exchange is narrow or closed, as it is here, HSE06's electronic permittivity can be far off.", "The structure's symmetry forbids piezoelectricity.", "For comparison, the crystal was relaxed again and calculated wholly in PBEsol, with a U of 3.5 eV on Fe, without dispersion forces. Its volume there is 0.4% smaller. Its gap on the k-mesh is then 1.33 eV. That gives a mean electronic permittivity of 5.11 and no firm static one, with the lowest vibration at 61i cm⁻¹. That relaxation, and any run in PBEsol with phonons or Berry phases, count in this record's times, but not in its values."]}, "run_times": {"this_property": ["r²SCAN+rVV10 finite-difference Γ-point phonons with their ground state (18 atoms, 80 k-points, spin-polarised): 7.6 min on 16 vCPUs (AMD EPYC).", "r²SCAN+rVV10 single point with Berry-phase polarisation, 28 runs (18 atoms, 5×5×5 k-mesh, spin-polarised): 11 to 40 s each on 16 vCPUs (AMD EPYC), summing to 14 min.", "HSE06 single point (18 atoms, 3×3×3 k-mesh, spin-polarised): 33 s on 16 vCPUs (AMD EPYC).", "HSE06 DFPT permittivity and Born charges with their ground state (18 atoms, 3×3×3 k-mesh, further k-points of its own for the field's response, spin-polarised): 8.1 min on 32 vCPUs (AMD EPYC).", "PBEsol+U single point, 4 runs (18 atoms, spin-polarised): from 10 s (3×3×3 k-mesh, light settings) to 16 s (36 k-points) on 4 vCPUs (AMD EPYC), summing to 50 s.", "PBEsol+U search for the lowest filling of the orbitals, 2 runs (18 atoms, 8 k-points, spin-polarised, light settings): 6 to 10 s each on 4 vCPUs (AMD EPYC).", "PBEsol+U relaxation, 2 runs (18 atoms, spin-polarised): 17 s (5×5×5 k-mesh, 2 steps) and 22 s (36 k-points, 11 steps) on 16 vCPUs (AMD EPYC).", "PBEsol+U single point with band energies, 4 runs (18 atoms, 5×5×5 k-mesh, spin-polarised): from 14 s (bands at 15 k-points) to 22 s (bands at 126 k-points) on 16 vCPUs (AMD EPYC), summing to 74 s.", "PBEsol+U DFPT Γ-point phonons, permittivity and Born charges with their ground state (18 atoms, 80 k-points, further k-points of its own for the field's response, spin-polarised): 2.4 min on 16 vCPUs (AMD EPYC).", "Together these used 11 vCPU-hours."]}}